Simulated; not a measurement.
{"formula": "MnPd12Sn3", "space_group": "P4/mmm", "property": "plasma frequency and Fermi velocity", "method": {"name": "r²SCAN", "program": "The DFT code and BoltzTraP2 26.3.1", "known_error": "In our tests on 28 metals, its plasma frequencies missed the measured ones by 13% in the median and were mostly too high, most of all in the magnets Fe and FeSn, at 1.7 and 2.6 times the measured."}, "notes": ["BoltzTraP2 interpolated the bands from 1356 irreducible k-points. The sums over the Fermi surface are at 300 K, without spin–orbit coupling. The plasma frequency is Drude's, unscreened. All electrons are taken to have one mean free path λ, which isn't calculated. Correlations that make electrons heavier are left out.", "These are the figures of the magnetic order that is given, and can change much with that order.", "The remaining notes are on the crystal's structure and ground state.", "r²SCAN can give a metal moments that are too large, or that the real one lacks, and can choose the wrong order."], "caution": "The crystal's structure or ground state is in some doubt; see the notes after the results.", "values": {"plasma_frequency_eV": 2.86, "rms_fermi_velocity_1e5_m_per_s": 3.16, "resistivity_times_mean_free_path_1e-16_ohm_m2": 22.5, "lowest_plasma_frequency_eV": 2.47, "highest_plasma_frequency_eV": 3.04, "resistivity_times_mean_free_path_along_best_axis_1e-16_ohm_m2": 20.4, "resistivity_times_mean_free_path_along_worst_axis_1e-16_ohm_m2": 28.2, "spin_polarisation_of_current_percent": 12}, "structure": {"cell": {"a": 3.991, "c": 15.816}, "sites": [["Mn", "1a", 0, 0, 0], ["Pd", "1c", 0.5, 0.5, 0], ["Pd", "1d", 0.5, 0.5, 0.5], ["Pd", "2h", 0.5, 0.5, 0.2477], ["Pd", "4i", 0, 0.5, 0.1209], ["Pd", "4i", 0, 0.5, 0.3732], ["Sn", "1b", 0, 0, 0.5], ["Sn", "2g", 0, 0, 0.2452]], "relaxed_in": "r²SCAN", "starting_structure": "a calculated one from the Alexandria database"}, "ground_state": {"method": "r²SCAN", "program": "dft", "energy_above_hull_meV_per_atom": 11, "magnetic_order": "ferromagnetic", "kind_of_order_is_decided_in_this_method": false}, "notes_on_the_results": {"notes": ["The plasma frequency is 3.04 eV in the ab plane and 2.47 along c, with a root mean square of 2.86.", "The resistivity times λ is 20.4 × 10⁻¹⁶ Ω m² in the ab plane and 28.2 along c, with a harmonic mean of 22.5.", "The mean plasma frequency is 2.14 eV for the majority spin and 1.90 eV for the minority spin, which add in squares. In these sums the two spins have 0.21 and 0.28 states per eV and atom, with root-mean-square velocities of 3.63 and 2.76 × 10⁵ m/s. With one relaxation time, the current's spin polarisation is 12%, in favour of the majority spin.", "The remaining notes are on the crystal's structure and ground state.", "The magnetic order is undecided, since the lowest states are too close to rank with confidence."]}, "run_times": {"this_property": ["r²SCAN single point with band energies, 18 runs (16 atoms, 1,152 k-points, spin-polarised): from 40 s (bands at 44 k-points) to 1.7 min (bands at 271 k-points) on 16 vCPUs, summing to 21 min.", "BoltzTraP2, band interpolation and Boltzmann transport, 5 runs (16 atoms): from 5 s (21 bands, 44 irreducible k-points) to 17 s (22 bands, 1,356 irreducible k-points) on 4 vCPUs (Intel Xeon), summing to 44 s.", "Together these used 5.7 vCPU-hours."]}}